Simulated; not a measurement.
{"formula": "K2Zn3F8", "space_group": "C2/m", "property": "band gap", "method": {"name": "HSE06, without phonons or spin–orbit coupling, but for the values that name the coupling", "program": "dft"}, "notes": ["Coordinates of k are in the reciprocal axes of the conventional cell."], "structure": {"cell": {"a": 12.369, "b": 6.318, "c": 5.343, "beta": 109.2}, "sites": [["K", "4i", 0.2749, 0, 0.8311], ["Zn", "2a", 0, 0, 0], ["Zn", "4h", 0, 0.2599, 0.5], ["F", "4i", 0.0911, 0, 0.403], ["F", "4i", 0.3981, 0, 0.5291], ["F", "8j", 0.0919, 0.218, 0.8822]], "relaxed_in": "r²SCAN", "starting_structure": "a calculated one from the Alexandria database"}, "values": {"band_gap_eV": 6.68, "gap_type": "indirect", "valence_top_at": "zone-boundary point k = (0, 0, 0.5)", "conduction_bottom_at": "Γ", "least_direct_gap_eV": 6.9, "least_direct_gap_at": "Γ", "band_gap_with_spin_orbit_eV": 6.68}, "ground_state": {"method": "r²SCAN", "program": "dft", "energy_above_hull_meV_per_atom": 47, "band_gap_eV": 4.96, "magnetic_order": "none"}, "notes_on_the_results": {"notes": ["Spin–orbit coupling doesn't change the gap in r²SCAN on this structure, and so is taken not to change HSE06's."], "on_the_method": {"known_error": "In our tests on 19 halides to which it gave over 6 eV, HSE06 was 2 eV narrower than the measured gap on average."}}, "run_times": {"this_property": ["HSE06 single point with band energies (13 atoms, 30 k-points, bands at 4 k-points): 21 s on 16 vCPUs (Intel Xeon).", "r²SCAN+SOC single point with band energies (13 atoms, 48 k-points, with a search for the band edges over many further k-points): 8 s on 16 vCPUs (AMD EPYC).", "Together these used 7.7 vCPU-minutes.", "Of these, the runs added for a study of the band edges with spin–orbit coupling (methods run: r²SCAN+SOC) used 2.1 vCPU-minutes.", "A calculation may also rest on runs that weren't added for it."]}}